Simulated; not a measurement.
{"formula": "CaZrSi2O7", "space_group": "C2", "property": "vacancy", "of": {"defect": "Ca vacancy", "charge": 0}, "method": {"name": "r²SCAN supercell, relaxed in a fixed cell", "program": "dft", "known_error": "In 25 pure metals the vacancy's energy was 0.3 eV from the measured one on average and up to 1.1 eV off, and five vacancies other than O's in compounds with a gap were 0.2 to 1.1 eV too low; no alloy or metallic compound was checked, and of magnetic compounds only two oxides, whose O vacancies were 0.3 and 0.9 eV too high."}, "notes": ["It is in a supercell of 88 atoms that repeats every 10.5 Å.", "In the compound the chemical potential of Ca is at most its element's, and wherever it is lower, the vacancy costs less by as much.", "Only the neutral defect was calculated, though in a crystal with a gap a charged one may cost less.", "The remaining notes are on the crystal's structure and ground state.", "The gap in r²SCAN is typically 20 to 30% too narrow, by our tests."], "caution": "Some of these results are doubtful; see the notes after them.", "values": {"formation_energy_with_its_atom_put_in_its_element_eV": 11.33, "the_same_with_no_atom_moved_eV": 12.19, "element_as": "fcc Ca (space group Fm-3m)", "change_of_net_moment_muB": 2.0}, "structure": {"cell": {"a": 6.855, "b": 8.675, "c": 4.69, "beta": 101.52}, "sites": [["Ca", "2a", 0, 0, 0], ["Zr", "2a", 0, 0.6084, 0], ["Si", "4c", 0.2132, 0.2858, 0.4186], ["O", "2b", 0, 0.2338, 0.5], ["O", "4c", 0.1247, 0.7929, 0.2802], ["O", "4c", 0.1909, 0.4469, 0.2366], ["O", "4c", 0.235, 0.6464, 0.7872]], "relaxed_in": "r²SCAN", "starting_structure": "a measured one from the Crystallography Open Database"}, "ground_state": {"method": "r²SCAN", "program": "dft", "energy_above_hull_meV_per_atom": 9, "magnetic_order": "none"}, "notes_on_the_results": {"notes": ["Relaxing moves the nearest atoms: 6 O by 0.02 to 0.38 Å outwards.", "The crystal's gap in r²SCAN is 5.37 eV, and the vacancy leaves 2.0 empty states in it, about 0.4 eV above the valence band.", "Many real oxides, nitrides and halides trap a hole on one or two anions beside a cation's vacancy, and a functional without exact exchange tends to spread it. So such a vacancy's empty levels may lie much deeper in the gap, and nothing here shows that it is a shallow acceptor.", "A learned potential (PET-OMat) gave DFT its first guess, and found no other low minimum by pushing the atoms around this vacancy. From the undistorted crystal, DFT reached the same energy. Four further starting structures for DFT had a new bond between two of the vacancy's anions. Those gave no clearly lower form. Also relaxed: the same site from a starting structure with bonded anions, 1.34 eV higher (its largest move is O's 1.47 Å and its shortest new contact is O–O at 1.49 Å); the same site from a starting structure with bonded anions, 1.58 eV higher (its largest move is O's 1.11 Å and its shortest new contact is O–O at 1.52 Å)."]}, "run_times": {"this_property": ["The learned potential PET-OMat, relaxations of a supercell with a vacancy (87 atoms, 1 defect position): 72 s on 16 vCPUs (AMD EPYC).", "r²SCAN relaxation in a fixed cell, 11 runs (9 k-points): from 45 s (87 atoms, 6 steps) to 3.6 min (87 atoms, spin-polarised, 13 steps) on 16 vCPUs, summing to 15 min.", "r²SCAN single point, 23 runs (87 atoms, spin-polarised): from 25 s to 87 s (both of those: 9 k-points) on 16 vCPUs, summing to 18 min.", "r²SCAN single point, 2 runs (11 atoms): 11 s (128 k-points) and 14 s (72 k-points) on 4 vCPUs (Intel Xeon).", "Together these used 9.2 vCPU-hours.", "Its runs, timed or not, include those on the perfect crystal, but not any shared ones behind its element's energy."]}}